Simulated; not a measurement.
{"film": "amorphous Ga–Zn oxide (Ga:Zn = 5:1)", "defect": "an oxygen vacancy", "method": "Plane-wave PAW DFT in VASP 6.6.1, with the potentials In_d, Ga_d_GW, Zn, O and H, at 450 eV, in a periodic amorphous cell of about 72 metal atoms, made self-consistent at the one k-point (¼, ¼, ¼). Each run begins with a rough one in PBEsol, which in a charged cell gives a BRMIX warning, as it starts from neutral atoms. Every run is a single point at a structure that r²SCAN relaxed in our DFT code, in a cell that a learned potential had quenched. A defect's structure is a minimum from a search about one site. It needn't be the lowest there, nor its charge the stable one. The cell has one defect for about 100 O, and a uniform background cancels any charge. Its O are matched to the perfect film's by the least movement, which also names any vacant site, and a distance from the defect is from the nearest of that site and its H. r²SCAN and LAK are meta-GGAs, and HSE06 is a screened hybrid. A quadrupole coupling, as NMR sees it, is C_Q = eQV_zz/h, where V_zz is the largest principal value in size of the electric field gradient at the nucleus, with the atoms at rest and no spin. η is that tensor's asymmetry, from 0 to 1, and near 1 the sign of C_Q means little. Q is 2.85783 for ²H, −25.58 for ¹⁷O, 772 for ¹¹⁵In, 107 for ⁷¹Ga and 122 for ⁶⁷Zn, in mb (Pyykkö, Mol. Phys. 116, 1328, 2018), the last good to 8%. The cores are frozen, so their polarisation is left out. The atoms described are any H, any hydroxyl's O, the nearest metal to any H on metal and, where electrons are trapped, the nearby metal or pair of metals whose spheres gain most s electrons in r²SCAN. Beside an H, those must also match the metals that hold the electrons in our DFT code. If that leaves no O or no metal, the most changed one is added, which is that within 4 Å whose 1s level the defect moves most, up or down. In, Ga and Zn count as bonded to O within 2.65, 2.35 and 2.5 Å, and to H within 2.45, 2.2 and 2.25, and H to O within 1.3.", "film's_making": "The film is modelled by 8 cubic, periodic and stoichiometric cells of 174 atoms, with no surface and no hydrogen of their own. A learned potential cooled each from a melt, at 10 K/ps from 1,900 to 700 K, at no pressure. r²SCAN relaxed the cells to zero pressure, though a cube keeps a shear stress of about 1 GPa, and aged them: it put a vacancy (neutral, and +2) or a proton at each O, or a hydride beside each metal atom, relaxed, undid that and relaxed again, and kept any form that was over 0.04 eV lower with no O–O or metal–metal bond. A wider search can still find lower ones. A sputtered or ALD film isn't made so, and its structure may differ.", "known_errors": "Against PySCF's r²SCAN with all electrons in 11 small molecules, the gradients at In, Ga and Zn were on average 10 to 12% too small with the usual potentials, and 2 to 4% with semicore ones, which free the next s and p shells. With either they were about 4% too small at O, and 3% too large at H. In four cells of amorphous InGaZnO₄, semicore potentials raised In's by 10%, Ga's by 9% and Zn's by 4%. No value here is corrected for that. In five defects' cells with the usual potentials, a cutoff of 600 eV or four k-points moved an element's in r²SCAN by under 1% on average. No larger cell was tried, and no second code has repeated a film.", "lab_check": "Against seven measured couplings of Zn, Ga and O in crystalline oxides and hydroxides, r²SCAN's median miss was 20%, which misses our bar of 15%, LAK's 20% and HSE06's 18%. r²SCAN's were 20 to 26% too small at three Ga, 43% at the one Zn, and up to 17% too large at three O. With semicore potentials, which we tried afterwards, its median miss was 18%. We found none at In or H, or in a film.", "series": "Quadrupole couplings: oxygen vacancies in amorphous Ga–Zn oxide (Ga:Zn = 5:1)", "cell": {"name": "cell 7, site 167", "atoms_with_no_defect": "Ga60 Zn12 O102", "side_Å": 12.86, "film's_density_g/cm³": 5.2}, "charge": "+2", "metals_about_the_vacant_site_in_the_perfect_film": "Ga2Zn", "atoms_within_4_Å_of_the_defect_or_described_below,_by_their_numbers_in_this_cell,_xyz_in_Å": "the vacant site: 0.00 0.00 0.00; Zn 60: 1.29 1.51 0.72; O 118: 2.17 -0.30 0.95; Ga 13: -2.40 -0.43 -0.07; O 168: 0.97 1.94 -1.19; Ga 58: 1.38 -2.01 0.79; O 98: -2.22 1.35 -0.02; O 107: -1.72 -1.40 -1.52; O 87: 1.31 -2.24 -1.00; O 84: 0.08 1.49 2.36; Ga 25: 1.69 0.57 -2.23; O 122: 0.09 -1.92 2.13; O 137: 0.48 -0.64 -2.95; Ga 30: -0.17 -2.36 -2.17; O 76: -2.75 -1.31 1.45; Zn 70: -2.00 2.10 -1.75; Ga 6: -1.59 -1.63 2.80; O 143: 3.30 0.06 -1.60; Ga 38: 1.14 0.86 3.71", "nuclei": [{"nucleus": "¹⁷O of atom 168", "is": "the most changed O within 4 Å", "neighbours_(and_how_many_O_each_metal_has)": "Ga at 1.86 Å (4 O), Ga at 1.89 Å (4 O), Zn at 1.99 Å (4 O)", "from_the_defect_Å": 2.47, "in_the_perfect_film": "Ga at 1.83 Å (4 O), Ga at 1.84 Å (4 O), Zn at 2.02 Å (5 O)", "moved_from_there_Å": 0.25, "in_the_perfect_film_in_r²SCAN": {"C_Q_MHz": 5.3, "η": 0.57}, "C_Q_MHz": {"r²SCAN": 5.4, "LAK": 4.98, "HSE06": 5.61}, "η": {"r²SCAN": 0.47, "LAK": 0.48, "HSE06": 0.46}}, {"nucleus": "⁷¹Ga of atom 13", "is": "the most changed metal within 4 Å", "neighbours": "O at 1.79, 1.79, 1.88 and 1.95 Å; nearest metal Ga at 2.62 Å", "from_the_defect_Å": 2.44, "in_the_perfect_film": "O at 1.80, 1.82, 1.83 and 1.90 Å; nearest metal Ga at 2.86 Å", "moved_from_there_Å": 0.63, "in_the_perfect_film_in_r²SCAN": {"C_Q_MHz": 15.7, "η": 0.34}, "C_Q_MHz": {"r²SCAN": 31.0, "LAK": 31.0, "HSE06": 32.3}, "η": {"r²SCAN": 0.51, "LAK": 0.51, "HSE06": 0.51}}], "other_atoms_within_4_Å": {"columns": "the atom (and its neighbours), its distance from the defect in Å, C_Q in MHz in the perfect film in r²SCAN, the same here in r²SCAN, LAK and HSE06, and η here in r²SCAN", "rows": ["Zn 60 (4 O, was 5 O) 2.11 25.4 25.4 25.9 25.4 0.15", "O 118 (Ga2Zn) 2.39 5.73 6.76 6.47 6.89 0.22", "Ga 58 (4 O) 2.56 -11.1 25.1 25.0 25.8 0.77", "O 98 (Ga2Zn) 2.60 5.94 4.86 4.61 4.97 0.63", "O 107 (Ga3) 2.69 5.62 6.62 6.29 6.79 0.19", "O 87 (Ga2Zn) 2.78 6.65 6.60 6.26 6.74 0.41", "O 84 (Ga2Zn) 2.79 -5.28 5.55 5.30 5.68 0.55", "Ga 25 (4 O) 2.85 28.3 24.0 24.1 24.7 0.53", "O 122 (Ga3) 2.87 6.27 6.43 6.04 6.62 0.56", "O 137 (Ga3) 3.06 5.19 5.17 4.74 5.39 0.22", "Ga 30 (5 O) 3.21 10.1 13.0 13.0 13.5 0.69", "O 76 (Ga3) 3.38 5.29 5.16 4.81 5.36 0.08", "Zn 70 (4 O) 3.38 44.7 42.8 43.4 43.3 0.75", "Ga 6 (4 O) 3.61 -7.9 6.6 6.6 6.8 0.83", "O 143 (Ga2Zn) 3.67 -4.65 -4.43 -4.20 -4.60 0.78", "Ga 38 (4 O) 3.97 -22.9 -21.4 -21.4 -22.3 0.46"]}, "run_times": ["r²SCAN ground state, with core levels and field gradients, in VASP, 2 runs (173 to 174 atoms): 430 to 826 s each on 16 vCPUs (AMD EPYC).", "LAK ground state, with core levels and field gradients, in VASP (173 atoms): 485 s on 16 vCPUs (Intel Xeon).", "HSE06 ground state, with core levels and field gradients, in VASP (173 atoms): 3,485 s on 16 vCPUs (AMD EPYC)."]}